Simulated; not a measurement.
{"material": "amorphous Al₅₅B₄₅ oxide", "nominal_atomic_percent": {"Al": 22.0, "B": 18.0, "O": 60.0}, "how_its_cells_were_made": "The learned potential PET-MAD-S 1.6 cooled 6 melts of about 100 atoms (starting temperature 3300 to 3600 K) at 92 to 98 K/ps, with its pressure corrected to DFT's, to 45% of their starting temperature, and then to 300 K in a few ps. VASP, in r²SCAN+rVV10 without spin, then relaxed each glass's atoms and volume at 0 K. Springs kept the hot anions from pairing. So fast a quench leaves more disorder than a real glass has, and the composition may really crystallise or unmix.", "cell": "Number 1 of 6. One cell's values scatter about the glass's.", "atoms_in_the_cell": {"Al": 22, "B": 18, "O": 60}, "structure": {"method": "A learned potential's quench, last relaxed in r²SCAN+rVV10 by our DFT code.", "cubic_cell_side_angstrom": 10.65, "positions_angstrom": {"Al": [[6.31, 6.44, 3.95], [10.24, 3.04, 5.1], [2.89, 0.23, 2.71], [0.53, 0.8, 7.17], [3.52, 7.65, 3.61], [3.2, 8.85, 0.94], [5.19, 5.17, 7.27], [6.63, 9.1, 3.92], [7.3, 0.43, 1.31], [4.9, 3.9, 5.1], [6.3, 2.24, 7.52], [7.35, 3.09, 3.42], [2.31, 5.51, 5.31], [6.36, 8.25, 1.05], [4.03, 2.97, 9.49], [9.15, 3.26, 8.14], [8.97, 5.49, 10.3], [8.47, 8.13, 5.71], [0.68, 3.04, 9.37], [2.02, 1.33, 0.42], [2.66, 5.31, 8.23], [5.09, 2.41, 2.03]], "B": [[8.79, 8.01, 10.07], [7.44, 6.87, 8.11], [6.99, 0.16, 5.6], [1.95, 6.64, 10.53], [2.78, 1.01, 5.57], [0.6, 4.49, 6.77], [5.52, 1.3, 10.07], [10.21, 0.77, 0.82], [7.16, 5.48, 1.84], [0.52, 0.81, 4.32], [10.3, 7.29, 1.64], [5.03, 1.25, 4.32], [10.44, 8.84, 8.43], [3.85, 4.9, 2.88], [0.14, 7.1, 6.75], [10.58, 9.72, 2.53], [0.97, 5.24, 1.69], [1.24, 2.74, 2.66]], "O": [[2.35, 7.08, 4.69], [10.14, 8.46, 2.31], [0.4, 10.49, 1.45], [9.68, 7.0, 0.43], [5.74, 5.44, 5.31], [5.12, 1.67, 8.78], [2.23, 1.06, 6.78], [2.37, 2.5, 9.81], [9.86, 4.04, 6.7], [4.77, 8.39, 0.54], [4.16, 4.53, 8.86], [3.44, 4.43, 4.19], [5.23, 7.98, 4.02], [10.56, 10.32, 3.75], [6.84, 2.03, 2.07], [8.92, 0.77, 0.99], [8.4, 6.74, 9.17], [2.04, 0.58, 4.4], [7.51, 3.07, 8.36], [1.05, 4.04, 2.36], [10.1, 7.59, 5.73], [0.12, 7.57, 8.02], [7.68, 8.48, 0.02], [10.56, 1.25, 5.56], [10.43, 1.99, 8.23], [2.39, 6.62, 9.27], [0.31, 1.72, 0.13], [0.28, 9.9, 7.77], [6.39, 0.42, 10.46], [1.16, 3.98, 5.49], [7.68, 7.81, 7.19], [5.72, 2.62, 4.18], [6.97, 4.8, 3.05], [4.46, 1.02, 2.99], [9.86, 4.14, 9.59], [1.88, 7.77, 0.62], [1.35, 4.1, 8.01], [7.83, 4.94, 0.82], [7.82, 9.77, 5.26], [1.54, 5.38, 0.45], [6.6, 6.73, 1.99], [3.02, 9.12, 2.75], [8.68, 3.03, 4.41], [7.64, 7.55, 4.28], [0.24, 6.21, 2.28], [6.0, 0.18, 4.58], [0.93, 5.93, 6.63], [6.82, 9.62, 2.24], [7.03, 0.97, 6.63], [2.98, 10.62, 0.79], [0.39, 2.15, 3.56], [5.29, 3.44, 6.74], [6.4, 6.02, 8.13], [4.78, 2.16, 0.28], [4.08, 1.38, 5.37], [3.49, 5.48, 6.69], [2.2, 1.93, 2.09], [9.65, 8.97, 9.53], [3.8, 6.2, 2.59], [4.37, 3.97, 2.06]]}}, "density": {"method": "The volume that VASP's r²SCAN+rVV10 gave after the learned potential's quench.", "known_error": "It was 4% from the measured density (root mean square) in 45 oxide glasses and dense films.", "g_per_cm3": 2.4}, "thermal_conductivity": {"method": "Calculated by the harmonic theory of Allen and Feldman, in r²SCAN+rVV10 without spin, by our plane-wave PAW DFT code. That relaxed the cell's atoms again at its volume, to 0.003 eV/Å, and found its force constants by perturbation theory, at 500 eV and Γ. They were interpolated to 4×4×4 wavevectors, with the long-ranged forces of the Born charges. A mode's diffusivity sums its couplings to the others by the heat flux, and we gave that sum's delta function a Gaussian's standard deviation of 1.8 meV, which is four spacings of the lower half of the modes. The modes have Bose–Einstein statistics, and the structure is frozen at every temperature. Anharmonicity, the long free paths of sound waves, any electrons' heat and a film's interfaces are left out.", "known_error": "It usually reads low, and it failed its check on films. For about 55 bulk oxide glasses at room temperature, it gave a median 0.8 of the measured value, and 0.65 to 1.1 for eight in ten. About a quarter of those were measured as diffusivities, which we multiplied by our own heat capacities. For 19 oxide and nitride films the median was 0.8 too, but that range was 0.5 to 1.6, and it predicted the changes between one laboratory's films no better than assuming none. In–Zn and In–Ga–Zn oxides read 0.45 to 0.75, and no oxide of Hf or Zr could be checked. Other temperatures are nearly unchecked, and the cold values can be much lower still, as Si₃N₄'s was at 100 K.", "at_300_k_w_per_m_k": 0.89, "along_x_y_and_z_at_300_k_w_per_m_k": [0.826, 1.02, 0.821], "by_temperature_w_per_m_k": {"100 K": 0.407, "150 K": 0.586, "200 K": 0.718, "250 K": 0.816, "300 K": 0.89, "400 K": 0.991, "500 K": 1.05, "600 K": 1.1}}, "dielectric_response": {"method": "Perturbation theory in r²SCAN+rVV10 by our DFT code, on a shifted 2×2×2 mesh, with the ions' part from the harmonic modes at Γ. One soft mode can dominate that part in a cell.", "known_error": "These weren't themselves checked against measurements. In 356 oxide cells both constants were a median 2% above those of a method in VASP, whose static constant erred by about 25% against measured oxides. That one was 1.6 to 1.8 times too high for five of nine films with much La or Zr, and only 0.4 to 0.6 of the four highest measured constants, those of Nb₂O₅, SrTa₂O₆, LaLuO₃ and a bismuth borate.", "electronic_dielectric_constant": 2.4, "static_dielectric_constant": 5.61, "mean_born_charges_e": {"Al": 2.69, "B": 2.25, "O": -1.66}}, "run_times": ["r²SCAN+rVV10 relaxation, perturbation theory with a field and Allen–Feldman sums in our DFT code (100 atoms): 349 s on 16 vCPUs (AMD EPYC)."]}